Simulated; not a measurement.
{"formula": "Y2MoO3(SeO3)3", "space_group": "P-1", "property": "large polarons", "method": {"name": "r²SCAN, by Fröhlich's model and Feynman's solution of it, from the band masses, the Born charges and the vibrations at Γ", "program": "dft", "known_error": "In our tests on six simple semiconductors and halides, the electrons' coupling lay within 20% of the value that follows from measurements in five (listed by Devreese, arXiv:cond-mat/0004497) and was half of it in CuCl (whose measured phonon we took from memory), and holes, edges of d or f bands and compounds of Pb, Bi or Po weren't tested."}, "notes": ["Spin–orbit coupling is left out. Where an edge is made of the levels of Se, other than s levels, it can change that carrier's mass severalfold, and the other values change with the mass.", "Masses are in electron masses, at the polar phonons' energy from each band edge, and α is the Fröhlich coupling. The model leaves out short-range forces, which can trap a carrier whatever its α.", "Here k is in the reciprocal vectors of the cell that is given.", "The remaining notes are on the crystal's structure and ground state.", "In a wide-gap oxide of Ti, V, Nb, Ta, Mo or W, the gap in r²SCAN is typically 0 to 15% below the measured edge of absorption, by our tests."], "structure": {"cell": {"a": 6.513, "b": 7.086, "c": 10.783, "alpha": 84.84, "beta": 73.19, "gamma": 86.46}, "sites": [["Y", "2i", 0.2027, 0.1825, 0.1686], ["Y", "2i", 0.2676, 0.3608, 0.4909], ["Mo", "2i", 0.2782, 0.1077, 0.7946], ["Se", "2i", 0.2026, 0.6604, 0.2167], ["Se", "2i", 0.2123, 0.8599, 0.5064], ["Se", "2i", 0.3424, 0.6368, 0.8578], ["O", "2i", 0.0402, 0.1916, 0.393], ["O", "2i", 0.0593, 0.8723, 0.1959], ["O", "2i", 0.0816, 0.6001, 0.3816], ["O", "2i", 0.1, 0.4996, 0.149], ["O", "2i", 0.1775, 0.8287, 0.8208], ["O", "2i", 0.2133, 0.1665, 0.9549], ["O", "2i", 0.2817, 0.0381, 0.5831], ["O", "2i", 0.3062, 0.3255, 0.7011], ["O", "2i", 0.3585, 0.662, 0.5403], ["O", "2i", 0.4269, 0.3453, 0.2706], ["O", "2i", 0.4499, 0.7282, 0.9617], ["O", "2i", 0.4533, 0.9752, 0.2323]], "relaxed_in": "r²SCAN", "starting_structure": "a measured one from the Crystallography Open Database"}, "values": {"electron_frohlich_coupling": 6.8, "electron_polaron_binding_meV": null, "electron_polaron_mass_m_e": null, "hole_frohlich_coupling": 5.71, "hole_polaron_binding_meV": null, "hole_polaron_mass_m_e": null, "mean_longitudinal_polar_phonon_meV": 62}, "ground_state": {"method": "r²SCAN", "program": "dft", "energy_above_hull_meV_per_atom": 0, "magnetic_order": "none"}, "notes_on_the_results": {"notes": ["ε∞ is 4.02 and ε₀ is 10.8, and 1/ε∞ − 1/ε₀, as a mean over directions, is 0.156. The longitudinal polar modes that screen most lie between 28 and 111 meV. One mean stands for them only roughly.", "Electrons, at a point near k = (0.4, −0.23, 0): the conductivity mass is 8.8, and α uses ⟨√m⟩² = 7.9. Summed over the polar modes, α is 6.80, and with a mean phonon of 61 meV the length √(ħ/2mω) is 2.8 Å. The polaron is bound by 480 meV, and its mass is 150. With the band's anisotropy, the coupling adds to the polaron's mass, to first order, as α = 8.38 would in a round band. By direction and band, the masses run from about 2.7 to 19 or more, so one mass stands for them only roughly. The polaron's binding and mass count as no value, since so strongly coupled a carrier may well trap itself and hop, which a large polaron's model doesn't describe.", "Holes, at the zone-boundary point k = (0, 0.5, 0.5): the conductivity mass is 5.8, and α uses ⟨√m⟩² = 5.6. Summed over the polar modes, α is 5.71, and with a mean phonon of 61 meV the length √(ħ/2mω) is 3.3 Å. The polaron is bound by 388 meV, and its mass is 45. With the band's anisotropy, the coupling adds to the polaron's mass, to first order, as α = 7.10 would in a round band. By direction and band, the masses run from about 2.1 to 15 or more, so one mass stands for them only roughly. The polaron's binding and mass count as no value, since so strongly coupled a carrier may well trap itself and hop, which a large polaron's model doesn't describe. Many carriers would lie further from the edge than the band was followed, so the conductivity mass and the polaron's mass are rough.", "Each band within 0.12 eV of an edge is calculated out to 0.4 Å⁻¹ from it, and interpolated smoothly between the calculated directions. The conductivity mass is from the carriers' mean squared speed in those bands, by Boltzmann's weights. Their kT is set to two fifths of the phonons' energy, so that a parabolic band's current would be carried at that energy.", "For the coupling and the range of masses, a band is taken as a parabola in each direction, which understates α and the polaron's mass where it flattens further out. Where it doesn't reach the phonons' energy, the parabola is fitted where it comes nearest to that, and is rough. In the coupling, a split-off band counts by its Boltzmann factor at 300 K, or is left out if it's over 0.04 eV away and flat in some direction. A polaron's mass is the conductivity mass times the factor that Feynman's whole solution gives for the ellipsoid that best fits its band."]}, "run_times": {"this_property": ["r²SCAN DFPT Γ-point phonons, permittivity and Born charges with their ground state (36 atoms, 24 k-points, further k-points of its own for the field's response): 2.1 min on 16 vCPUs (AMD EPYC).", "r²SCAN single point with band energies, 3 runs (36 atoms, 24 k-points): from 9 s (bands at 1 k-point) to 64 s (bands at 393 k-points) on 16 vCPUs (AMD EPYC), summing to 2.0 min.", "Together these used 66 vCPU-minutes."]}}